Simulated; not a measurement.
{"formula": "BiScCl6", "space_group": "C2", "property": "refractive index and optical absorption", "method": {"name": "r²SCAN with spin–orbit coupling, by independent particles, with the shift that would give HSE06's gap without the coupling, and without excitons, local fields or phonons", "program": "dft", "known_error": "In our tests it missed 15 measured gaps of compounds of Tl, Pb or Bi by 0.4 eV on average, mostly too low, and eight refractive indices were 4% too high."}, "notes": ["Each transition is smeared by 0.1 eV, which limits how well an onset is placed.", "Local fields would lower the index and the absorption most for light polarised perpendicular to its layers. In our tests on four layered semiconductors, that index less the one within the layers was 0.2 to 0.6 too high, so a large birefringence may be half the real one, and a small one many times too small or of the wrong sign.", "The remaining notes are on the crystal's structure and ground state.", "Without spin–orbit coupling, the gap in r²SCAN+rVV10 of a compound of Pb, Bi or Po can be far wider than the real one, as it is in PbTe and Bi₂Te₃.", "With spin–orbit coupling a gap in r²SCAN+rVV10 is usually too narrow, so it needn't be nearer the real one than the gap without."], "structure": {"cell": {"a": 6.673, "b": 11.583, "c": 6.275, "beta": 110.69}, "sites": [["Bi", "2a", 0, 0, 0], ["Sc", "2a", 0, 0.3319, 0], ["Cl", "4c", 0.2272, 0.3344, 0.759], ["Cl", "4c", 0.227, 0.1787, 0.2508], ["Cl", "4c", 0.2382, 0.4834, 0.2468]], "relaxed_in": "r²SCAN+rVV10", "starting_structure": "a calculated one from the Open Quantum Materials Database"}, "values": {"refractive_index_at_long_wavelengths": 1.97, "electronic_permittivity": 3.88, "refractive_index_at_589_nm": 2.04, "refractive_index_at_589_nm_by_polarisation": {"perpendicular to the ab plane": 1.97, "along a": 2.08, "along b": 2.08}, "birefringence_at_long_wavelengths": 0.094, "birefringence_at_589_nm": 0.111, "abbe_number": 18, "onset_of_direct_absorption_at_1_per_μm_eV": 4.19, "onset_above_band_gap_eV": 0.04, "onset_of_direct_absorption_at_10_per_μm_eV": 4.19, "direct_absorption_at_589_nm_per_μm": 0, "efficiency_of_an_ideal_solar_cell_0.5_μm_thick_by_direct_absorption_percent": 0.0}, "ground_state": {"method": "r²SCAN+rVV10", "program": "dft", "energy_above_hull_meV_per_atom": 15, "magnetic_order": "none"}, "notes_on_the_results": {"notes": ["Every transition is moved up by 0.91 eV, which without the coupling would make the least direct gap 4.94 eV, as in HSE06. The coupling narrows r²SCAN's least direct gap by 0.75 eV, to 3.28 eV, which the shift makes 4.19 eV. It narrows r²SCAN's band gap by 0.75 eV, and the same change turns the 4.90 eV in HSE06 into 4.15 eV.", "Up to 11 eV, the mean ε₂, smoothed by 0.1 eV, has 5 peaks, of which the lowest in energy and the most prominent are 5.0 at 4.4 eV, 4.9 at 5.1 eV, 5.0 at 6.8 eV and 5.4 at 7.8 eV.", "Without the coupling, by the same functional and shift, absorption would reach 1 per μm at 4.94 eV, which is 0.04 eV above its band gap of 4.90 eV; the index at 589 nm would be 2.00; the Abbe number would be 22.6; a film's efficiency would be 0.0%.", "HSE06's own gap with the coupling is 3.79 eV, where this spectrum takes 4.15."]}, "run_times": {"this_property": ["r²SCAN single point, 2 runs (8 atoms): 7 s (36 k-points) and 10 s (180 k-points) on 4 vCPUs (AMD EPYC).", "r²SCAN single point with band energies, 3 runs (8 atoms, 36 k-points): from 8 s (bands at 39 k-points) to 20 s (bands at 99 k-points) on 4 vCPUs (AMD EPYC), summing to 40 s.", "HSE06 single point with band energies (8 atoms, 3×3×3 k-mesh, bands at 10 k-points): 13 s on 16 vCPUs (AMD EPYC).", "r²SCAN+SOC single point with band energies (8 atoms, 36 k-points, with a search for the band edges over many further k-points): 8 s on 16 vCPUs (AMD EPYC).", "r²SCAN+SOC single point with independent-particle optics (8 atoms, 80 k-points, 2,160-point k-mesh for the optics, 160 bands): 4.4 min on 16 vCPUs (AMD EPYC).", "r²SCAN single point with independent-particle optics (8 atoms, 80 k-points, 2,160-point k-mesh for the optics, 80 bands): 65 s on 16 vCPUs (AMD EPYC).", "r²SCAN single point with independent-particle optics (8 atoms, 80 k-points, 80 bands, k·p interpolation between the k-points): 41 s on 4 vCPUs (AMD EPYC).", "Together these used 1.7 vCPU-hours."]}}